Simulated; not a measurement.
{"formula": "Zr4AuZn3", "space_group": "Pmm2", "property": "electric field gradients and quadrupole couplings", "method": {"name": "r²SCAN", "program": "dft", "known_error": "These runs use the DFT code's usual PAW data, as the ground state did."}, "notes": ["The gradients are for atoms at rest. Vzz is the tensor's principal value of largest size. A coupling is the size of eQVzz/h, for the isotope's tabulated quadrupole moment Q (Stone, IAEA, INDC(NDS)-0833, 2021). A site's number counts its element's sites in the structure's order.", "Spin–orbit coupling is left out, which can move the gradients at and beside Au. In our tests it moved some heavy elements' by next to nothing, and Bi's in Bi₂Se₃ by over half.", "The gradients are those of the magnetic state, whose order, uneven filling of the orbitals or slight distortion can give a site a gradient or an asymmetry that the structure's symmetry forbids. Where it makes a site's atoms differ, the largest is given. An NQR line leaves out the hyperfine field of that order, which would split it."], "caution": "The crystal's structure or ground state is in some doubt; see the notes after the results.", "structure": {"cell": {"a": 3.369, "b": 4.204, "c": 10.838}, "sites": [["Zr", "1a", 0, 0, 0], ["Zr", "1b", 0, 0.5, 0.3138], ["Zr", "1c", 0.5, 0, 0.4912], ["Zr", "1d", 0.5, 0.5, 0.8186], ["Au", "1a", 0, 0, 0.7246], ["Zn", "1b", 0, 0.5, 0.5778], ["Zn", "1c", 0.5, 0, 0.2247], ["Zn", "1d", 0.5, 0.5, 0.0854]], "relaxed_in": "r²SCAN", "starting_structure": "a calculated one from the Alexandria database"}, "values": {"sites": {"Zr1": {"Vzz_1e21_V_per_m2": -5.29, "asymmetry": 0.19, "isotope": "91Zr", "quadrupole_coupling_size_MHz": 22.5, "highest_NQR_line_MHz": 6.71}, "Zr2": {"Vzz_1e21_V_per_m2": -6.76, "asymmetry": 0.22, "isotope": "91Zr", "quadrupole_coupling_size_MHz": 28.8, "highest_NQR_line_MHz": 8.56}, "Zr3": {"Vzz_1e21_V_per_m2": -5.89, "asymmetry": 0.32, "isotope": "91Zr", "quadrupole_coupling_size_MHz": 25.1, "highest_NQR_line_MHz": 7.38}, "Zr4": {"Vzz_1e21_V_per_m2": 1.43, "asymmetry": 0.4, "isotope": "91Zr", "quadrupole_coupling_size_MHz": 6.08, "highest_NQR_line_MHz": 1.77}, "Au": {"Vzz_1e21_V_per_m2": 36.6, "asymmetry": 0.21, "Vzz_axis": "along a", "isotope": "197Au", "quadrupole_coupling_size_MHz": 484, "highest_NQR_line_MHz": 244}, "Zn1": {"Vzz_1e21_V_per_m2": 7.38, "asymmetry": 0.06, "isotope": "67Zn", "quadrupole_coupling_size_MHz": 21.8, "highest_NQR_line_MHz": 6.53}, "Zn2": {"Vzz_1e21_V_per_m2": 6.15, "asymmetry": 0.13, "isotope": "67Zn", "quadrupole_coupling_size_MHz": 18.1, "highest_NQR_line_MHz": 5.42}, "Zn3": {"Vzz_1e21_V_per_m2": 5.57, "asymmetry": 0.09, "isotope": "67Zn", "quadrupole_coupling_size_MHz": 16.4, "highest_NQR_line_MHz": 4.92}}}, "ground_state": {"method": "r²SCAN", "program": "dft", "energy_above_hull_meV_per_atom": 51, "magnetic_order": "antiferromagnetic", "kind_of_order_is_decided_in_this_method": false}, "notes_on_the_results": {"notes": ["By Löwdin's projections in the DFT code, Au's d orbitals hold 9.53 electrons, and dxy + dx²−y² − (dxz + dyz)/2 − dz² is −0.04, with z along the axis of Vzz. These counts move charge from anions to cations, so they compare only between sites with like neighbours, and to about 0.03 electron. A positive imbalance makes Vzz more positive, but uneven p orbitals, which aren't counted, often outweigh it.", "The gradient at Au is less sure than the known error says. Those of linear gold(I) were 11 to 38% too small, and those of square-planar gold(III) up to 1.9 mm/s off, most of all where the measured one is near zero.", "At Zr1, Zr2, Zr3, Zr4, Zn1, Zn2 and Zn3, a coarser mesh of k-points may change the gradient by up to a quarter, or by 0.04 × 10²¹ V/m² where it is small.", "The remaining notes are on the crystal's structure and ground state.", "The magnetic order is undecided, since the lowest states are too close to rank with confidence. DFT often gives a metal weak moments that the real one lacks, so this one's may not be real.", "Spin–orbit coupling takes the ground state's largest spin moment from 0.22 to 0.15 μB."]}, "run_times": {"this_property": ["r²SCAN single point with electric field gradients (16 atoms, 616 k-points, spin-polarised): 14 min on 16 vCPUs (Intel Xeon).", "r²SCAN single point with electric field gradients on a coarser k-mesh as a check (16 atoms, 324 k-points, spin-polarised): 5.4 min on 16 vCPUs (Intel Xeon).", "r²SCAN single point (16 atoms, 324 k-points, spin-polarised): 4.6 min on 16 vCPUs (AMD EPYC).", "Together these used 6.3 vCPU-hours."]}}